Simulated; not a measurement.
{"formula": "AgAuIn2", "space_group": "Amm2", "property": "electric field gradients and quadrupole couplings", "method": {"name": "r²SCAN", "program": "dft", "known_error": "These runs use's own PAW data, which differ from the ground state's."}, "notes": ["The gradients are for atoms at rest. Vzz is the tensor's principal value of largest size. A coupling is the size of eQVzz/h, for the isotope's tabulated quadrupole moment Q (Stone, IAEA, INDC(NDS)-0833, 2021). A site's number counts its element's sites in the structure's order.", "Spin–orbit coupling is left out, which can move the gradients at and beside Au and In. In our tests it moved some heavy elements' by next to nothing, and Bi's in Bi₂Se₃ by over half.", "At Ag, In1 and In2, a coarser mesh of k-points may change the gradient by up to a quarter, or by 0.04 × 10²¹ V/m² where it is small."], "structure": {"cell": {"a": 4.395, "b": 3.614, "c": 10.628}, "sites": [["Ag", "2a", 0, 0, 0], ["Au", "2b", 0.5, 0, 0.1709], ["In", "2a", 0, 0, 0.7346], ["In", "2b", 0.5, 0, 0.4367]], "relaxed_in": "r²SCAN", "starting_structure": "a calculated one from the Alexandria database"}, "values": {"sites": {"Ag": {"Vzz_1e21_V_per_m2": 6.35, "asymmetry": 0.05}, "Au": {"Vzz_1e21_V_per_m2": 15.0, "asymmetry": 0.07, "Vzz_axis": "along b", "isotope": "197Au", "quadrupole_coupling_size_MHz": 198, "highest_NQR_line_MHz": 99.0}, "In1": {"Vzz_1e21_V_per_m2": 3.73, "asymmetry": 0.3, "isotope": "115In", "quadrupole_coupling_size_MHz": 69.5, "highest_NQR_line_MHz": 11.5}, "In2": {"Vzz_1e21_V_per_m2": 4.14, "asymmetry": 0.51, "isotope": "115In", "quadrupole_coupling_size_MHz": 77.2, "highest_NQR_line_MHz": 12.6}}}, "ground_state": {"method": "r²SCAN", "program": "dft", "energy_above_hull_meV_per_atom": 92, "magnetic_order": "none"}, "notes_on_the_results": {"notes": ["By Löwdin's projections in the DFT code, Au's d orbitals hold 9.66 electrons, and dxy + dx²−y² − (dxz + dyz)/2 − dz² is −0.02, with z along the axis of Vzz. These counts move charge from anions to cations, so they compare only between sites with like neighbours, and to about 0.03 electron. A positive imbalance makes Vzz more positive, but uneven p orbitals, which aren't counted, often outweigh it.", "The gradient at Au is less sure than the known error says. Those of linear gold(I) were 11 to 38% too small, and those of square-planar gold(III) up to 1.9 mm/s off, most of all where the measured one is near zero.", "The remaining notes are on the crystal's structure and ground state.", "The crystal's relaxation began in space group Pm with 4 atoms in the primitive cell, and ended within 0.03 Å of the higher symmetry of space group Amm2."]}, "run_times": {"this_property": ["r²SCAN single point with electric field gradients (4 atoms, 11,880 k-points): 2.1 min on 16 vCPUs (Intel Xeon).", "r²SCAN single point with electric field gradients on a coarser k-mesh as a check (4 atoms, 4,576 k-points): 3.5 min on 4 vCPUs (Intel Xeon).", "r²SCAN single point (4 atoms, 2,520 k-points): 29 s on 16 vCPUs (AMD EPYC).", "Together these used 55 vCPU-minutes."]}}